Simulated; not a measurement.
{"formula": "Ra3SrTe4", "space_group": "Cmmm", "property": "refractive index and optical absorption", "method": {"name": "r²SCAN with spin–orbit coupling, by independent particles, with the shift that would give HSE06's gap without the coupling, and without excitons, local fields or phonons", "program": "dft", "known_error": "In our tests it missed 15 measured gaps of compounds of Tl, Pb or Bi by 0.4 eV on average, mostly too low, and eight refractive indices were 4% too high."}, "notes": ["Each transition is smeared by 0.1 eV, which limits how well an onset is placed.", "The onsets share the error of HSE06's gap. In our tests on 150 semiconductors to which it gave 1 to 4 eV, HSE06 missed the measured gap by 0.3 eV on average, and was up to about 1 eV too narrow in ionic ones.", "The remaining notes are on the crystal's structure and ground state.", "Nearly all the compounds of Ra from which the hull is built are copies of like elements' compounds, so a missing competing phase is likelier than usual.", "The gap in r²SCAN+rVV10 is typically 20 to 30% too narrow, by our tests.", "With spin–orbit coupling a gap in r²SCAN+rVV10 is usually too narrow, so it needn't be nearer the real one than the gap without."], "structure": {"cell": {"a": 10.027, "b": 14.169, "c": 5.008}, "sites": [["Ra", "2a", 0, 0, 0], ["Ra", "4f", 0.25, 0.25, 0.5], ["Sr", "2b", 0.5, 0, 0], ["Te", "4h", 0.2631, 0, 0.5], ["Te", "4i", 0, 0.257, 0]], "relaxed_in": "r²SCAN+rVV10", "starting_structure": "a guess, made by putting other elements into another crystal's structure, with its cell estimated from like compounds, by learned potentials and a fit to DFT's volumes"}, "values": {"refractive_index_at_long_wavelengths": 2.3, "electronic_permittivity": 5.3, "refractive_index_at_589_nm": 2.51, "refractive_index_at_589_nm_by_polarisation": {"along a": 2.51, "along b": 2.51, "along c": 2.5}, "birefringence_at_long_wavelengths": 0.004, "birefringence_at_589_nm": 0.007, "abbe_number": null, "onset_of_direct_absorption_at_1_per_μm_eV": 2.45, "onset_above_band_gap_eV": 0.26, "onset_of_direct_absorption_at_10_per_μm_eV": 3.22, "direct_absorption_at_589_nm_per_μm": 0, "efficiency_of_an_ideal_solar_cell_0.5_μm_thick_by_direct_absorption_percent": 12.8}, "ground_state": {"method": "r²SCAN+rVV10", "program": "dft", "energy_above_hull_meV_per_atom": 22, "magnetic_order": "none"}, "notes_on_the_results": {"notes": ["Every transition is moved up by 0.33 eV, which without the coupling would make the least direct gap 2.50 eV, as in HSE06. The coupling narrows r²SCAN's least direct gap by 0.29 eV, to 1.88 eV, which the shift makes 2.21 eV. It narrows r²SCAN's band gap by 0.29 eV, and the same change turns the 2.48 eV in HSE06 into 2.20 eV.", "The polarisations' onsets lie close together: their spread, from where one reaches 1 per μm to where all do, is 0.03 eV.", "Up to 9 eV, the mean ε₂, smoothed by 0.1 eV, has a peak of 8.1 at 6.3 eV.", "The mean index rises by 0.2510 from 656 to 486 nm, for an Abbe number of 6.0, which doesn't count, since the crystal absorbs at or near those wavelengths.", "Sunlight (AM1.5G) offers 10.7 mA/cm² above the band gap of 2.20 eV, of which a film 500 nm thick on a mirror, with no reflection at its front, absorbs 7.4. With only the radiative loss of a perfect absorber with that gap, a film's efficiency would be 12.8%.", "Without the coupling, by the same functional and shift, absorption would reach 1 per μm at 2.72 eV, which is 0.24 eV above its band gap of 2.48 eV; the index at 589 nm would be 2.48; a film's efficiency would be 8.3%."]}, "run_times": {"this_property": ["r²SCAN single point, 2 runs (8 atoms): 32 s (120 k-points) and 37 s (32 k-points) on 4 vCPUs (Intel Xeon).", "r²SCAN single point with band energies, 2 runs (8 atoms, 32 k-points): 16 s (bands at 8 k-points) and 30 s (bands at 33 k-points) on 4 vCPUs (Intel Xeon).", "HSE06 single point with band energies (8 atoms, 45 k-points, bands at 3 k-points): 19 s on 32 vCPUs (AMD EPYC).", "r²SCAN+SOC single point with band energies (8 atoms, 32 k-points, with a search for the band edges over many further k-points): 7.1 min on 16 vCPUs (Intel Xeon).", "r²SCAN+SOC single point with independent-particle optics (8 atoms, 54 k-points, 1,458-point k-mesh for the optics, 158 empty bands): 32 min on 32 vCPUs (Intel Xeon).", "r²SCAN single point with independent-particle optics (8 atoms, 54 k-points, 1,458-point k-mesh for the optics, 79 empty bands): 1.7 min on 16 vCPUs (AMD EPYC).", "r²SCAN single point with independent-particle optics (8 atoms, 54 k-points, 79 empty bands, k·p interpolation between the k-points): 8.9 min on 4 vCPUs (Intel Xeon).", "Together these used 20 vCPU-hours."]}}